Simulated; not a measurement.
{"formula": "Mn3RuRh12", "space_group": "P4/mmm", "property": "magnetic ground state among collinear orders", "method": {"name": "r²SCAN", "program": "dft", "known_error": "On metals of V to Ni other than oxides and halides in our tests, it told rightly whether a magnet has a net moment or is an antiferromagnet in 82 of 96, made strong magnets' net moments 14% too large on average, and gave moments to 13 of 22 that have no magnetic order. Its competing phases and elements may have used any of our builds. Put on one zero, their energies agreed within 0.13 meV per atom in nine of ten, but about one magnetic run in fifty ended in another state."}, "notes": ["The moments are spins alone, and a site's is that within a sphere whose radius is about 0.4 of its atom's shortest bond.", "A label such as Mn1 counts that element's sites, in the structure's order.", "Plain r²SCAN's moments in the antiferromagnetic metals that we tested were about right where the measured ones are large, but 1 to 2 μB too high where those are about 2 μB or less. Plain r²SCAN also gives moments, small or large, to many metals that have no magnetic order."], "caution": "Some of these results are doubtful; see the notes after them.", "structure": {"cell": {"a": 3.79, "c": 15.272}, "sites": [["Mn", "1a", 0, 0, 0], ["Mn", "2g", 0, 0, 0.2494], ["Ru", "1b", 0, 0, 0.5], ["Rh", "1c", 0.5, 0.5, 0], ["Rh", "1d", 0.5, 0.5, 0.5], ["Rh", "2h", 0.5, 0.5, 0.2504], ["Rh", "4i", 0, 0.5, 0.1248], ["Rh", "4i", 0, 0.5, 0.3773]], "relaxed_in": "r²SCAN", "starting_structure": "a calculated one from the Alexandria database"}, "values": {"magnetic_order": "antiferromagnetic", "kind_of_order_is_decided_in_this_method": true, "net_moment_μB_per_formula_unit": 0.0, "site_moments_μB": {"Mn1": [3.68, -3.68], "Mn2": [3.76, -3.76], "Rh1": [0.11, -0.11], "Rh3": [0.04, -0.04], "Rh4": [0.05, -0.05], "Rh5": [0.09, -0.09]}, "list_of_orders": [{"order": "the ground state's order (spins opposed in all of the Mn1–Mn2 pairs at 3.79 Å, none of the Mn1–Mn1 pairs at 3.79 Å and all of the Mn2–Mn2 pairs at 7.69 Å)", "energy_meV_per_magnetic_atom": -73}, {"order": "spins opposed in all of the Mn1–Mn2 pairs at 3.79 Å, none of the Mn1–Mn1 pairs at 3.79 Å and none of the Mn2–Mn2 pairs at 7.69 Å", "energy_meV_per_magnetic_atom": -72}, {"order": "spins opposed in none of the Mn1–Mn2 pairs at 3.79 Å, half of the Mn1–Mn1 pairs at 3.79 Å and all of the Mn2–Mn2 pairs at 7.69 Å", "energy_meV_per_magnetic_atom": -62}, {"order": "parallel spins", "energy_meV_per_magnetic_atom": 0}]}, "ground_state": {"method": "r²SCAN", "program": "dft", "energy_above_hull_meV_per_atom": 12}, "notes_on_the_results": {"notes": ["By their coarse meshes of k-points, the list's energies can be several meV off.", "Spins are parallel out to 3.79 Å, and opposed in all of the Mn1–Mn2 pairs at 3.81 Å and in none of the Mn1–Mn1 pairs at 5.36 Å. The spins form alternating (001) layers, 3.8 to 7.7 Å apart.", "This is the lowest state found from 13 collinear starts. The list's distances and energies, per Mn, are from rougher runs with fewer k-points, on the structure relaxed from parallel spins. With the two compared states relaxed and with the full k-points, this state lies 80 meV per Mn below parallel spins. The list leaves out further states, from −54 up."]}}